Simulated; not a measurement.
{"formula": "Mg2ZnSe2S", "space_group": "Cmc2_1", "property": "point defect", "of": {"defect": "N on S's site"}, "method": {"name": "HSE06 supercell at one k-point, with the atoms held where r²SCAN left them after a search in PBEsol, and corrected for its size", "program": "VASP 6.6.1, with our DFT code for the band gap and the permittivities, and pydefect 0.10.1 for the correction", "known_error": "Only two deep acceptors' levels were checked, which were 0.06 and 0.13 eV deeper than measured; it binds localised holes less deeply than our study in r²SCAN, by up to 2 eV in the widest gaps."}, "notes": ["Charges from +3 to −1 were calculated, in a supercell of 48 atoms whose images lie 9.6 Å apart. There, at one mean-value k-point, away from Γ, VASP relaxed 23 defect structures with PBEsol, and then, with r²SCAN, the best at each charge that the defect held. A relaxation stops, often at its first step in the second functional, once it is predicted to gain under 4 meV more in the first or 8 meV in the second, and that gain is counted. One that runs out of steps may have up to 50 meV left. The size correction (after Kumagai and Oba) uses a static permittivity of 7.2 to 7.8 by axis.", "Only the nearest neighbours are listed, so longer bonds may be left out.", "The remaining notes are on the crystal's structure and ground state.", "The gap in r²SCAN is typically 20 to 30% too narrow, by our tests."], "caution": "Some of these results are doubtful; see the notes after them.", "structure": {"cell": {"a": 12.335, "b": 7.063, "c": 6.575}, "sites": [["Mg", "8b", 0.1598, 0.1744, 0], ["Zn", "4a", 0, 0.3483, 0.4813], ["Se", "8b", 0.1596, 0.1752, 0.6086], ["S", "4a", 0, 0.3472, 0.1233]], "relaxed_in": "r²SCAN", "starting_structure": "a calculated one from the Alexandria database"}, "values": {"host_band_gap_eV": 3.53, "stable_charges": null, "transition_levels": [{"charges": "+2/0", "above_valence_band_eV": null, "below_conduction_band_eV": null}, {"charges": "0/-1", "above_valence_band_eV": null, "below_conduction_band_eV": null}]}, "ground_state": {"method": "r²SCAN", "program": "our DFT code", "energy_above_hull_meV_per_atom": 30, "magnetic_order": "none"}, "notes_on_the_results": {"notes": ["VASP then ran HSE06 on four of the defect's structures and on the perfect cell, with the atoms held. Those are the states that were stable in r²SCAN or might become so, and the hybrid hasn't tested any other charge. The valence-band top is the perfect cell's highest level, moved by r²SCAN's step from its k-point to the true top, and the gap of 3.5 eV is HSE06's by our DFT code.", "As the Fermi level rises through the gap, the defect's charge seems to go from +2 to 0, then −1. (+2/0) isn't settled: at a charge of 0, the study in r²SCAN, with self-interaction taken out, traps its hole, and the hybrid binds it less than that study does, and by under 0.6 eV if at all, on a structure from that study. The charge of +2 may not be stable at all, since the state at a charge of 0 may lie lower. (0/−1) isn't settled: at a charge of 0, the study in r²SCAN, with self-interaction taken out, traps its hole, and the hybrid binds it less than that study does, and by under 0.6 eV if at all, on a structure from that study.", "Counting from the valence-band top, the study from r²SCAN's energies, in the same gap, has (0/−1) at 0.84 eV. That study's energy at a charge of 0 isn't plain r²SCAN's, whose self-interaction tends to spread a carrier. The trapped hole's energy is taken from its orbital, as calculated in the same structure without that carrier.", "At a charge of −1, it has 2 Zn at 1.96 Å and 2 Mg at 2.03 Å, where S had 2 Zn at 2.35 Å and 2 Mg at 2.46 Å. At a charge of +2, with one unpaired electron and 89% of the atoms' spin on one S and one N, it has 1 S at 1.68 Å, 1 Zn at 2.06 Å and 2 Mg at 2.16 Å, where S had 2 Zn at 2.35 Å and 2 Mg at 2.46 Å (of which 1 Zn is now 3.30 Å away), and lies 0.4 Å off the site, and one S atom has moved 2.5 Å towards the defect's site.", "At a charge of +2, HSE06 leaves a force of 0.9 eV/Å, net of any in the perfect cell, on an atom, so that state might gain up to some tenths of an eV by relaxing. With self-interaction taken out, the study in r²SCAN traps a hole 0.84 eV from the valence-band top, at a charge of 0. Methods can differ by half an eV or more on such a carrier, even on one structure.", "These further numbers aren't settled. A state at a charge of 0 isn't counted, since a carrier is bound less than in r²SCAN with its self-interaction taken out. If it is counted, then by HSE06's own states, at +2, 0 and −1, (+2/0) lies 0.21 eV above the valence-band top, and (0/−1) lies 0.52 eV above the valence-band top.", "No starting structure put a second hole into the first one's distortion, so a state with two may lie lower than any here, which would deepen its level or add one.", "HSE06 often makes so wide a gap too narrow, by a few tenths of an eV or, in the widest, by over 2 eV, so levels may lie further from one edge or both than is given, and one just inside the true gap may be missed."]}, "run_times": {"this_property": ["Our DFT code, r²SCAN single point (12 atoms, 36 k-points): 10 s on 4 vCPUs (AMD EPYC).", "Our DFT code, HSE06 single point (12 atoms, 3×3×3 k-mesh): 38 s on 16 vCPUs (AMD EPYC).", "Our DFT code, r²SCAN single point with band energies (12 atoms, 64 k-points, bands at 4 k-points): 14 s on 4 vCPUs (AMD EPYC).", "Our DFT code, r²SCAN DFPT Γ-point phonons, permittivity and Born charges with their ground state (12 atoms, 36 k-points, further k-points of its own for the field's response): 40 s on 16 vCPUs (AMD EPYC).", "pydefect, finite-size charge corrections, 36 runs: 2 to 5 s each on 4 vCPUs (AMD EPYC), summing to 1.9 min.", "Its runs, timed or not, include those on the perfect crystal, and the semilocal search for the defect's structures."]}}